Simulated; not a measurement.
{"formula": "Ca3PdSn3", "space_group": "C2/m", "property": "plasma frequency and Fermi velocity", "method": {"name": "r²SCAN", "program": "The DFT code and BoltzTraP2 26.3.1", "known_error": "In our tests on 28 metals, its plasma frequencies missed the measured ones by 13% in the median and were mostly too high, most of all in the magnets Fe and FeSn, at 1.7 and 2.6 times the measured."}, "notes": ["BoltzTraP2 interpolated the bands from 426 irreducible k-points. The sums over the Fermi surface are at 300 K, without spin–orbit coupling. The plasma frequency is Drude's, unscreened. All electrons are taken to have one mean free path λ, which isn't calculated. Correlations that make electrons heavier are left out."], "structure": {"cell": {"a": 11.242, "b": 4.692, "c": 15.227, "beta": 109.42}, "sites": [["Ca", "4i", 0.0318, 0, 0.3849], ["Ca", "4i", 0.0968, 0, 0.9192], ["Ca", "4i", 0.2398, 0, 0.2349], ["Pd", "4i", 0.2548, 0, 0.6055], ["Sn", "4i", 0.3567, 0, 0.4593], ["Sn", "4i", 0.3829, 0, 0.9224], ["Sn", "4i", 0.4672, 0, 0.761]], "relaxed_in": "r²SCAN", "starting_structure": "a calculated one from the Alexandria database"}, "values": {"plasma_frequency_eV": 2.83, "rms_fermi_velocity_1e5_m_per_s": 5.3, "resistivity_times_mean_free_path_1e-16_ohm_m2": 34.3, "lowest_plasma_frequency_eV": 1.9, "highest_plasma_frequency_eV": 3.92, "resistivity_times_mean_free_path_along_best_axis_1e-16_ohm_m2": 19.0, "resistivity_times_mean_free_path_along_worst_axis_1e-16_ohm_m2": 66.4}, "ground_state": {"method": "r²SCAN", "program": "dft", "energy_above_hull_meV_per_atom": 0, "magnetic_order": "none"}, "notes_on_the_results": {"notes": ["The plasma frequency is 3.92 eV along b, 2.24 at 3° from the normal to the bc plane and 1.90 at 3° from c, with a root mean square of 2.83. On their own k-mesh, these sums have 0.29 states per eV and atom at the Fermi level.", "The resistivity times λ is 19.0 × 10⁻¹⁶ Ω m² along b, 50.5 at 8° from the normal to the bc plane and 66.4 at 8° from c, with a harmonic mean of 34.3."]}, "run_times": {"this_property": ["r²SCAN single point with band energies, 5 runs (14 atoms, 144 k-points): from 19 s (bands at 64 k-points) to 58 s (bands at 426 k-points) on 16 vCPUs (AMD EPYC), summing to 3.6 min.", "BoltzTraP2, band interpolation and Boltzmann transport, 3 runs (14 atoms, 6 bands): from 2 s (426 irreducible k-points) to 3 s (157 irreducible k-points) on 4 vCPUs (AMD EPYC), summing to 8 s.", "Together these used 58 vCPU-minutes."]}}